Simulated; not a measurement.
{"formula": "PtAg5", "space_group": "Cm", "property": "Bader charges", "method": {"name": "r²SCAN, with Bader's analysis of the density", "program": "our DFT code", "known_error": "In our tests on over 100 crystals, our DFT code's and VASP's mean charges of an element differed by 0.01 e in the median, and by about 0.3 e at most, in perchlorates, where our DFT code's match a calculation with all the electrons."}, "notes": ["Sites are numbered by element in the order of the structure's list, and are given only where an element's atoms differ by 0.05 e or more.", "A Bader charge is not an oxidation state: in a salt it's usually smaller, and in an alloy it also counts how the atoms share the space.", "Our own script averages the atoms' charges, and gives any maximum of the density on a bond between two like atoms of a non-metal or metalloid to those atoms.", "Electrons between the atoms, as in an electride, count as an atom's unless the density has a maximum there.", "The values leave out spin–orbit coupling."], "values": {"mean_charges_e": {"Pt": -0.43, "Ag": 0.09}, "charges_of_unlike_sites_e": {"Ag1": 0.06, "Ag2": 0.08, "Ag3": 0.09, "Ag4": 0.08, "Ag5": 0.12}, "mean_basin_volumes_Å3": {"Pt": 19.1, "Ag": 16.4}}, "structure": {"cell": {"a": 10.697, "b": 2.862, "c": 6.874, "beta": 105.98}, "sites": [["Pt", "2a", 0, 0, 0], ["Ag", "2a", 0.0564, 0, 0.6132], ["Ag", "2a", 0.3349, 0, 0.6696], ["Ag", "2a", 0.3918, 0, 0.2747], ["Ag", "2a", 0.6676, 0, 0.3321], ["Ag", "2a", 0.7206, 0, 0.9458]], "relaxed_in": "r²SCAN", "starting_structure": "a calculated one from the Alexandria database"}, "ground_state": {"method": "r²SCAN", "program": "our DFT code", "energy_above_hull_meV_per_atom": 18, "magnetic_order": "none"}, "run_times": {"this_property": ["Our DFT code, r²SCAN single point with Bader charges (6 atoms, 972 k-points): 39 s on 4 vCPUs (AMD EPYC)."]}}